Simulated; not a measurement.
{"formula": "ZnBeSe2", "space_group": "Cm", "property": "dielectric response", "method": {"name": "r²SCAN perturbation theory, at 0 K", "program": "dft", "known_error": "In our tests against measurements, in r²SCAN, electronic permittivities of main-group and closed-shell compounds were typically 4% too high (65 crystals), and static ones under 20 were 4% off (85, mostly measured at room temperature)."}, "notes": ["The indices and the reflectance, at normal incidence, hold well below the gap and above the vibrations, and the polarisability is by Clausius and Mossotti's relation. A single permittivity is a mean over directions, and the single index and the reflectance follow from the mean electronic permittivity. The principal indices are listed lowest first, and the birefringence is their spread.", "Tensors have x along a and y in the plane of a and b, and a Born tensor is that of the atom at its site's listed position, with a row for each direction of the field. An element's sites are numbered in the structure's order.", "The listed frequencies are harmonic, at Γ and transverse, with each degenerate set given once. Stability away from Γ wasn't calculated.", "The static permittivity is for a cell that keeps its shape, so it leaves out any part from a piezoelectric strain.", "The remaining notes are on the crystal's structure and ground state.", "The gap in r²SCAN is typically 20 to 30% too narrow, by our tests."], "caution": "Some of these results are doubtful; see the notes after them.", "structure": {"cell": {"a": 14.188, "b": 3.81, "c": 6.641, "beta": 117.47}, "sites": [["Zn", "2a", 0, 0, 0], ["Zn", "2a", 0.2423, 0, 0.9102], ["Be", "2a", 0.4933, 0, 0.4895], ["Be", "2a", 0.7495, 0, 0.4188], ["Se", "2a", 0.0499, 0, 0.6962], ["Se", "2a", 0.3108, 0, 0.3231], ["Se", "2a", 0.5685, 0, 0.2525], ["Se", "2a", 0.8082, 0, 0.7921]], "relaxed_in": "r²SCAN", "starting_structure": "a calculated one from the Alexandria database"}, "values": {"static_permittivity": 8.5, "electronic_permittivity": 5.93, "ionic_permittivity": 2.57, "refractive_index": 2.44, "principal_refractive_indices": [2.416, 2.435, 2.456], "birefringence": 0.041, "reflectance_below_the_gap": 0.175, "electronic_polarisability_Å3_per_formula_unit": 11.8, "static_permittivity_tensor": [[8.76, 0, 0.19], [0, 8.38, 0], [0.19, 0, 8.36]], "electronic_permittivity_tensor": [[5.97, 0, 0.05], [0, 5.84, 0], [0.05, 0, 5.99]], "born_charges_e": [{"site": "Zn1", "mean": 1.94, "tensor": [[1.92, 0, 0.06], [0, 1.83, 0], [0.11, 0, 2.08]]}, {"site": "Zn2", "mean": 1.92, "tensor": [[1.92, 0, 0.06], [0, 1.85, 0], [0.02, 0, 2.0]]}, {"site": "Be1", "mean": 1.72, "tensor": [[1.83, 0, 0.01], [0, 1.79, 0], [-0.01, 0, 1.53]]}, {"site": "Be2", "mean": 1.73, "tensor": [[1.81, 0, 0.02], [0, 1.69, 0], [0.06, 0, 1.68]]}, {"site": "Se1", "mean": -1.82, "tensor": [[-1.7, 0, -0.08], [0, -1.91, 0], [-0.08, 0, -1.83]]}, {"site": "Se2", "mean": -1.8, "tensor": [[-1.89, 0, -0.06], [0, -1.84, 0], [-0.12, 0, -1.67]]}, {"site": "Se3", "mean": -1.84, "tensor": [[-2.04, 0, -0.01], [0, -1.7, 0], [-0.02, 0, -1.79]]}, {"site": "Se4", "mean": -1.86, "tensor": [[-1.86, 0, 0], [0, -1.71, 0], [0.05, 0, -2.01]]}], "infrared_active_frequencies_cm-1": [62, 71, 94, 95, 98, 110, 189, 201, 207, 215, 216, 222, 226, 229, 237, 389, 416, 433, 461, 495, 514], "permittivity_that_each_adds": [0.0, 0.0, 0.12, 0.03, 0.11, 0.0, 0.03, 0.08, 0.03, 0.12, 0.2, 0.22, 0.14, 0.15, 0.1, 0.16, 0.48, 0.31, 0.01, 0.1, 0.17], "other_optical_frequencies_cm-1": [], "highest_polar_longitudinal_frequency_cm-1": 542}, "ground_state": {"method": "r²SCAN", "program": "dft", "energy_above_hull_meV_per_atom": 36, "magnetic_order": "none"}, "notes_on_the_results": {"notes": ["The k-mesh may be coarse for the vibrations. It wasn't refined further, since a small error in their forces would change the static permittivity by under 4%.", "Of the 2.57 that the ions add to the mean permittivity, 0.48 comes from the vibration at 416 cm⁻¹ (kinetic energy 91% Be), 0.31 from that at 433 cm⁻¹ (91% Be) and 0.22 from that at 222 cm⁻¹ (58% Se and 42% Zn). The lowest vibration that adds 0.1 or more is at 94 cm⁻¹ (69% Se and 26% Zn), and adds 0.12. The polar vibrations' mean frequency, weighted by what each adds and taken over inverse squares, is 213 cm⁻¹.", "The lowest optical vibration's kinetic energy is 51% Zn and 49% Se, and the highest one's 96% Be."]}, "run_times": {"this_property": ["r²SCAN DFPT Γ-point phonons, permittivity and Born charges with their ground state (8 atoms, 60 k-points, 270-point k-mesh for the density and further k-points of its own for the field's response): 84 s on 16 vCPUs (Intel Xeon)."]}}